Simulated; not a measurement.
{"formula": "GdCu4In", "space_group": "F-43m", "property": "surface energy and work function", "of": {"face": "(1 0 0)", "termination": "half a plane of Gd, with 2 Cu at 0.90 Å beneath it as cut"}, "method": {"name": "r²SCAN on a slab", "program": "dft", "known_error": "In our r²SCAN tests on four faces of Fe and Ni, work functions were 0.25 to 1.0 eV too low, and Fe's mean surface energy matched measurement; other magnets' are untested."}, "notes": ["The slab was started in the crystal's magnetic order, and no other was tried at the face.", "The surface stress is rough: in our test on one face of a metal, it went from 0.8 to 1.9 N/m with the mesh and the thickness.", "The moments are sizes, for each element's outermost atoms, however deep those lie. Each is within a sphere whose radius is about 0.4 of its atom's shortest bond, so a change in that bond at the face changes the value by that alone.", "The cut leaves half of one plane on each side, and a face that ends in a whole plane can have very different values.", "The cut breaks 23.1 Gd–Cu (2.99 Å), 15.4 Cu–Cu (2.54 Å), 15.4 Cu–In (2.99 Å) and 7.7 Gd–In (3.12 Å) bonds per nm², for the two new faces together.", "The slab is bare and stoichiometric. A learned potential (PET-OMat, with Tb for Gd) chose its cut and starting positions, from which r²SCAN relaxed it. A reconstruction may have been missed, and no other thickness was tried.", "The remaining notes are on the crystal's structure and ground state.", "r²SCAN can choose the wrong magnetic order in a metal."], "values": {"surface_energy_J_per_m2": 1.52, "work_function_eV": 2.95, "tensile_surface_stress_averaged_over_directions_N_per_m": 1.6, "outer_atoms_move_out_from_slab_middle_A": {"Gd": -0.19}, "moment_within_spheres_of_topmost_atoms_μB": {"Gd": 7.13}, "their_moment_within_spheres_in_the_crystal_μB": {"Gd": 7.07}}, "structure": {"cell": {"a": 7.206}, "sites": [["Gd", "4a", 0, 0, 0], ["Cu", "16e", 0.6244, 0.6244, 0.6244], ["In", "4c", 0.25, 0.25, 0.25]], "relaxed_in": "r²SCAN", "starting_structure": "a calculated one from the Materials Project", "slab": {"atoms": 48, "thickness_A": 14.4, "surface_cell": {"a": 7.21, "b": 7.21, "gamma": 90.0}}}, "ground_state": {"method": "r²SCAN", "program": "dft", "energy_above_hull_meV_per_atom": 0, "magnetic_order": "antiferromagnetic"}, "notes_on_the_results": {"notes": ["Another cut of this face gives 1.57 J/m², as the mean of its two sides."]}, "run_times": {"this_property": ["The learned potential PET-OMat, first guess at the structure, which DFT may not use (24 atoms): 10 s on 4 vCPUs (AMD EPYC).", "The learned potential PET-OMat, screening and relaxations of candidate slabs, 3 runs (at most 96 atoms): from 61 s (1 face) to 2.0 min (5 faces) on 16 vCPUs, summing to 4.7 min.", "r²SCAN relaxation in a fixed cell, 5 runs (spin-polarised, cell with vacuum): from 2.5 min (48 atoms, 25 k-points, 5 steps) to 6.7 min (72 atoms, 25 k-points, 5 steps) on 16 vCPUs, summing to 20 min.", "r²SCAN relaxation in a fixed cell (72 atoms, 20 k-points, spin-polarised, cell with vacuum, 5 steps): 12 s on one H100 GPU.", "r²SCAN single point, 5 runs (spin-polarised, cell with vacuum): from 4.8 min (48 atoms, 64 k-points) to 15 min (72 atoms, 49 k-points) on 16 vCPUs, summing to 40 min.", "r²SCAN single point, 4 runs (spin-polarised): from 10 s (24 atoms, 576 k-points) to 17 s (72 atoms, 42 k-points, cell with vacuum) on one H100 GPU, summing to 53 s.", "Together these used 17 vCPU-hours and 65 s of an H100.", "These runs were for 6 cuts of its faces together."]}}